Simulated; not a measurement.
{"formula": "GdBi2O4Cl", "space_group": "P4/mmm", "property": "Bader charges", "method": {"name": "r²SCAN, with Bader's analysis of the density", "program": "our DFT code", "known_error": "In our tests on over 100 crystals, our DFT code's and VASP's mean charges of an element differed by 0.01 e in the median, and by about 0.3 e at most, in perchlorates, where our DFT code's match a calculation with all the electrons."}, "notes": ["A Bader charge is not an oxidation state: in a salt it's usually smaller, and in an alloy it also counts how the atoms share the space.", "Our own script averages the atoms' charges, and gives any maximum of the density on a bond between two like atoms of a non-metal or metalloid to those atoms.", "The values leave out spin–orbit coupling.", "The remaining notes are on the crystal's structure and ground state.", "The gap in r²SCAN is typically 20 to 30% too narrow, by our tests.", "With spin–orbit coupling a gap in r²SCAN is usually too narrow, so it needn't be nearer the real one than the gap without.", "r²SCAN can choose the wrong magnetic order, or give one to a crystal that really has none."], "structure": {"cell": {"a": 3.885, "c": 9.02}, "sites": [["Gd", "1a", 0, 0, 0], ["Bi", "2h", 0.5, 0.5, 0.2787], ["O", "4i", 0, 0.5, 0.157], ["Cl", "1b", 0, 0, 0.5]], "relaxed_in": "r²SCAN", "starting_structure": "a measured one from the Crystallography Open Database"}, "values": {"mean_charges_e": {"Gd": 2.21, "Bi": 1.89, "O": -1.3, "Cl": -0.78}, "mean_basin_volumes_Å3": {"Gd": 13.9, "Bi": 20.1, "O": 13.3, "Cl": 28.7}}, "ground_state": {"method": "r²SCAN", "program": "our DFT code", "energy_above_hull_meV_per_atom": 0, "magnetic_order": "antiferromagnetic"}, "run_times": {"this_property": ["Our DFT code, r²SCAN single point with Bader charges (16 atoms, 147 k-points, spin-polarised): 65 s on 4 vCPUs (Intel Xeon)."]}}